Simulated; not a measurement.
{"formula": "Sr3CaHf4O12", "space_group": "Pm", "property": "point defect", "of": {"defect": "Li on Ca's site"}, "method": {"name": "DD-RSH-CAM supercell at one k-point, with the atoms held where r²SCAN left them after a search in PBEsol, and corrected for its size", "program": "VASP 6.6.1, with our DFT code for the band gap and the permittivities, and pydefect 0.10.1 for the correction", "known_error": "Four deep acceptors' levels were 0.4 to 1.2 eV deeper than measured."}, "notes": ["Charges from +3 to −1 were calculated, in a supercell of 80 atoms whose images lie 11.4 Å apart. There, at one mean-value k-point, away from Γ, VASP relaxed 14 defect structures with PBEsol, and then, with r²SCAN, the best at each charge that the defect held. A relaxation stops, often at its first step in the second functional, once it is predicted to gain under 4 meV more in the first or 8 meV in the second, and that gain is counted. One that runs out of steps may have up to 50 meV left. The size correction (after Kumagai and Oba) uses a static permittivity of 26 to 33 by axis.", "This Li has no valence electron left to give once the defect's charge is −1, so at +1 the further holes are on the host's atoms. Only the nearest neighbours are listed, so longer bonds may be left out.", "The remaining notes are on the crystal's structure and ground state.", "The gap in r²SCAN is typically 20 to 30% too narrow, by our tests."], "caution": "Some of these results are doubtful; see the notes after them.", "values": {"host_band_gap_eV": 7.3, "stable_charges": [1, 0, -1], "transition_levels": [{"charges": "+1/0", "above_valence_band_eV": 1.64, "below_conduction_band_eV": 5.66}, {"charges": "0/-1", "above_valence_band_eV": 1.91, "below_conduction_band_eV": 5.39}]}, "structure": {"cell": {"a": 5.718, "b": 8.121, "c": 5.782, "beta": 90.16}, "sites": [["Sr", "1a", 0, 0, 0], ["Sr", "1a", 0.4846, 0, 0.507], ["Sr", "1b", 0.4981, 0.5, 0.4436], ["Ca", "1b", 0.9856, 0.5, 0.9306], ["Hf", "2c", 0.4928, 0.2525, 0.9738], ["Hf", "2c", 0.9938, 0.2519, 0.4712], ["O", "1a", 0.5635, 0, 0.9655], ["O", "1a", 0.9202, 0, 0.4485], ["O", "1b", 0.0655, 0.5, 0.5124], ["O", "1b", 0.3994, 0.5, 0.9856], ["O", "2c", 0.2092, 0.2093, 0.757], ["O", "2c", 0.2846, 0.2158, 0.2631], ["O", "2c", 0.7085, 0.2872, 0.6882], ["O", "2c", 0.7877, 0.3009, 0.1794]], "relaxed_in": "r²SCAN", "starting_structure": "a calculated one from the Materials Project"}, "ground_state": {"method": "r²SCAN", "program": "our DFT code", "energy_above_hull_meV_per_atom": 8, "magnetic_order": "none"}, "notes_on_the_results": {"notes": ["VASP then ran DD-RSH-CAM on three of the defect's structures and on the perfect cell, with the atoms held. Those are the states that were stable in r²SCAN or might become so, and the hybrid hasn't tested any other charge. The valence-band top is the perfect cell's highest level, moved by r²SCAN's step from its k-point to the true top, and the gap of 7.3 eV is DD-RSH-CAM's by our DFT code. These values leave out spin–orbit coupling, which narrows the ground state's gap by 0.09 eV. DD-RSH-CAM's share of exact exchange falls from 100% at short range to 24% at long range, which is the inverse of the crystal's electronic permittivity, and is half way between at 0.3 Å. Where a band edge is made of d levels whose shell isn't full, DD-RSH-CAM's gap can be far too wide: by 1 to 3 eV in the monoxides from MnO to NiO (Liu et al., 2020, J. Phys.: Condens. Matter 32, 015502). In our tests it is 0.7 eV too wide in TiO₂, whose shell is empty, and in LiCoO₂, whose cobalt has no moment, it is 6.5 eV where HSE06 gives 4.2.", "As the Fermi level rises through the gap, the defect's charge goes from +1 to 0, then −1. (+1/0) lies 1.64 eV above the valence-band top and 5.66 eV below the conduction-band bottom. (0/−1) lies 1.91 eV above the valence-band top and 5.39 eV below the conduction-band bottom.", "Counting from the valence-band top, the study from r²SCAN's energies, in HSE06's gap of 5.9 eV, has (+1/0) unsettled at 0.55 eV; (0/−1) at 0.95 eV. That puts (0/−1) 4.96 eV below HSE06's conduction-band bottom. That study's energy at a charge of 0 isn't plain r²SCAN's, whose self-interaction tends to spread a carrier. The trapped hole's energy is taken from its orbital, as calculated in the same structure without that carrier.", "At a charge of −1, it has 4 O at 2.09 to 2.37 Å, where Ca had 8 O at 2.39 to 2.87 Å (of which 5 O are now 3.38 to 3.63 Å away), and lies 1.0 Å off the site. At a charge of 0, with one unpaired electron and 76% of the atoms' spin on one O, it has 3 O at 1.96 to 2.19 Å, where Ca had 8 O at 2.39 to 2.87 Å (of which 6 O are now 2.86 to 3.74 Å away), and lies 1.1 Å off the site. At a charge of +1, it has 4 O at 2.02 to 2.90 Å, where Ca had 8 O at 2.39 to 2.87 Å (of which 4 O are now 3.09 to 3.50 Å away), and lies 0.7 Å off the site, and one O atom has moved 1.2 Å off its site, and two O have formed a bond of 1.51 Å.", "At a charge of +1, DD-RSH-CAM leaves a force of 1.1 eV/Å, net of any in the perfect cell, on an atom, so that state might gain up to some tenths of an eV by relaxing. With self-interaction taken out, the study in r²SCAN traps a hole 0.95 eV from the valence-band top, at a charge of 0. Methods can differ by half an eV or more on such a carrier, even on one structure.", "In the study in r²SCAN, the last hole at a charge of +1 is bound hardly more deeply, if at all, than one that traps itself in the perfect crystal, which gains 0.63 eV with its self-interaction avoided. So it may belong or pass to the host, and that charge may not be stable."]}, "run_times": {"this_property": ["Our DFT code, r²SCAN DFPT permittivity and Born charges with their ground state (20 atoms, 36 k-points, further k-points of its own for the field's response): 27 s on 16 vCPUs (AMD EPYC).", "Our DFT code, RPA@r²SCAN dielectric matrix at one q-point with its ground state (20 atoms, 2 k-points, 1,120 empty bands, 150 eV screening cutoff): 31 s on 16 vCPUs (Intel Xeon).", "Our DFT code, DD-RSH-CAM single point (20 atoms, 24 k-points): 1.7 min on 16 vCPUs (Intel Xeon 6975P-C).", "Our DFT code, DD-RSH-CAM's screened stand-in single point with band energies (20 atoms, 24 k-points, bands at 1 k-point): 1.8 min on 16 vCPUs (Intel Xeon).", "Our DFT code, r²SCAN single point (20 atoms, 36 k-points): 29 s on 4 vCPUs (Intel Xeon).", "Our DFT code, HSE06 single point with band energies (20 atoms, 24 k-points, bands at 1 k-point): 89 s on 16 vCPUs (Intel Xeon).", "Our DFT code, r²SCAN single point with band energies (20 atoms, 64 k-points, bands at 4 k-points): 43 s on 4 vCPUs (Intel Xeon).", "Our DFT code, r²SCAN DFPT Γ-point phonons, permittivity and Born charges with their ground state (20 atoms, 36 k-points, further k-points of its own for the field's response): 1.8 min on 16 vCPUs (Intel Xeon).", "pydefect, finite-size charge corrections, 27 runs: 1 to 3 s each on 4 vCPUs, summing to 54 s.", "Its runs, timed or not, include those on the perfect crystal, and the semilocal search for the defect's structures."]}}